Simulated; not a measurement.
{"formula": "TlTiO(PO4)", "space_group": "Pna2_1", "property": "relaxed structure and ground state", "method": {"name": "r²SCAN+rVV10", "program": "dft", "spin_orbit_shift_from": {"band gap": "r²SCAN+rVV10+SOC", "formation energy": "r²SCAN+rVV10+SOC"}, "in_general": "The crystal is relaxed with density functional theory in a plane-wave PAW code, using r²SCAN+rVV10, with spin. That is r²SCAN, a meta-GGA functional, with the nonlocal rVV10 term for dispersion forces. DFT starts from a learned potential's guess (PET-MAD or PET-OMat) where that lies near the starting structure, and from the starting structure too where the guess goes far. A few collinear magnetic orders are tried wherever a moment survives, and the relaxation keeps the starting symmetry unless such an order lowers it. All this is at 0 K, for perfectly ordered crystals, without zero-point energy, spin–orbit coupling or a Hubbard U."}, "structure": {"cell": {"a": 12.893, "b": 6.473, "c": 10.518}, "sites": [["Tl", "4a", 0.1029, 0.1907, 0], ["Tl", "4a", 0.116, 0.7882, 0.2434], ["Ti", "4a", 0.1293, 0.5003, 0.5692], ["Ti", "4a", 0.2446, 0.7639, 0.8206], ["P", "4a", 0.0019, 0.3352, 0.3145], ["P", "4a", 0.1817, 0.0054, 0.5628], ["O", "4a", 0.0111, 0.5422, 0.6894], ["O", "4a", 0.0131, 0.4849, 0.4263], ["O", "4a", 0.0933, 0.8062, 0.8349], ["O", "4a", 0.1006, 0.2033, 0.2991], ["O", "4a", 0.1137, 0.1952, 0.5893], ["O", "4a", 0.1156, 0.8146, 0.532], ["O", "4a", 0.2229, 0.4657, 0.4341], ["O", "4a", 0.2221, 0.55, 0.6895], ["O", "4a", 0.2483, 0.4635, 0.1789], ["O", "4a", 0.2443, 0.5458, 0.9497]], "relaxed_in": "r²SCAN+rVV10", "starting_structure": "a measured one from the Crystallography Open Database", "before_relaxation": {"space_group": "Pna2_1", "cell": {"a": 12.906, "b": 6.468, "c": 10.519}, "sites": [["Tl", "4a", 0.1027, 0.1958, 0], ["Tl", "4a", 0.1139, 0.79, 0.2428], ["Ti", "4a", 0.1283, 0.5003, 0.576], ["Ti", "4a", 0.2471, 0.7686, 0.825], ["P", "4a", 0.0012, 0.3343, 0.317], ["P", "4a", 0.1815, 0.0026, 0.5642], ["O", "4a", 0.0116, 0.539, 0.693], ["O", "4a", 0.0145, 0.482, 0.427], ["O", "4a", 0.0941, 0.805, 0.833], ["O", "4a", 0.0999, 0.204, 0.3], ["O", "4a", 0.1143, 0.19, 0.594], ["O", "4a", 0.115, 0.813, 0.534], ["O", "4a", 0.223, 0.465, 0.435], ["O", "4a", 0.2234, 0.545, 0.689], ["O", "4a", 0.2463, 0.459, 0.178], ["O", "4a", 0.2458, 0.545, 0.949]]}}, "values": {"volume_Å3_per_atom": 13.71, "density_g_per_cm3": 5.5, "formation_energy_eV_per_atom": -2.603, "cohesive_energy_eV_per_atom": 5.74, "band_gap_eV": 2.96, "least_direct_gap_eV": 2.98, "formation_energy_with_spin_orbit_eV_per_atom": -2.579, "band_gap_with_spin_orbit_eV": 2.95, "magnetic_order": "none"}, "measured": ["Measured at 293 K: a = 12.906 Å, b = 6.468 Å and c = 10.519 Å (European Journal of Solid State and Inorganic Chemistry 33, 607, 1996; COD 4030820). The relaxed volume is the same. In the measured cell, the relaxed fractional coordinates put every atom within 0.06 Å of its measured place."], "notes_on_the_results": {"notes": ["Relaxed TlTiO(PO₄): space group Pna2_1, 64 atoms in the primitive cell, 13.71 Å³ per atom, 5.50 g/cm³", "Neighbours: Tl1 has 9 O at 2.69 to 3.19 Å [1 more O at 3.73 Å]. Tl2 has 8 O at 2.75 to 3.28 Å [1 more O at 3.38 Å]. Ti1 and Ti2 have 6 O at 1.77 to 2.12 Å [TiO₆ octahedron, uneven bonds, angles 82 to 100°]. P1 and P2 have 4 O at 1.53 to 1.55 Å. O1, O6 and O10 have 1 P at 1.53 to 1.55 Å, 1 Ti at 1.96 to 2.08 Å (P–O–Ti 131 to 134°) and 2 Tl at 2.75 to 3.28 Å. O2, O4 and O9 have 1 P at 1.53 to 1.54 Å, 1 Ti at 1.97 to 2.12 Å (P–O–Ti 130 to 133°) and 2 Tl (1 at 2.69 to 2.79 and 1 at 3.05 to 3.19 Å). O3 has 1 P at 1.55 Å, 1 Ti at 1.98 Å (P–O–Ti 134°) and 1 Tl at 3.04 Å. O5 has 1 P at 1.53 Å and 1 Ti at 2.00 Å (P–O–Ti 136°). O7 and O8 have 2 Ti at 1.77 to 1.98 Å (137° apart) and 2 Tl (1 at 2.75 to 2.77 and 1 at 3.15 to 3.21 Å). The shortest Tl–P distance is 3.36 Å, Ti–Ti 3.44 Å, Tl–Ti 3.66 Å and Tl–Tl 3.66 Å.", "Formation energy: −2.603 eV per atom, from hcp Tl (space group P6_3/mmc), ω-Ti (space group P6/mmm, lower in r²SCAN+rVV10 than its usual form), black P (space group Cmce; measured enthalpies usually start from red P or else from white P, which lies higher) and O₂ molecules.", "Magnetism: no moments survive from a start with parallel spins.", "Band gap (r²SCAN+rVV10): 2.96 eV, indirect, from a point near k = (0, 0, 0.33) to Γ. At their nearest, the two edges' k-points lie 0.20 Å⁻¹ apart. The least direct gap is 2.98 eV, at Γ. Here k is in the reciprocal axes of the conventional cell.", "Band gap in r²SCAN+rVV10, with spin–orbit coupling: 2.95 eV, against 2.96 eV without it. With it the least direct gap is 2.96 eV.", "In r²SCAN+rVV10 the coupling raises the formation energy by 0.024 eV per atom, to −2.579."]}, "run_times": {"this_calculation": ["The learned potential PET-MAD, first guess at the structure, which DFT may not use (64 atoms): 16 s on 4 vCPUs (AMD EPYC).", "r²SCAN+rVV10 single point, 2 runs (64 atoms, 12 k-points): 18 s and 23 s (spin-polarised) on 16 vCPUs (AMD EPYC).", "r²SCAN+rVV10 relaxation, 2 runs (64 atoms): 37 s (54 k-points, 2 steps) and 58 s (12 k-points, 9 steps) on 16 vCPUs.", "r²SCAN+rVV10 single point with band energies, 2 runs (64 atoms, 12 k-points): 42 s (bands at 21 k-points) and 52 s (bands at 40 k-points) on 16 vCPUs.", "r²SCAN+rVV10+SOC single point with band energies (64 atoms, 12 k-points, bands at 13 k-points): 2.0 min on 16 vCPUs (Intel Xeon).", "Together these used 94 vCPU-minutes."]}}